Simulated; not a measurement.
{"what": "The passage of one Ru atom through monolayer 1T-HfS₂ with no defect.", "series": ["Metals through monolayer 1T-HfS₂ with no defect (the metal changes)", "Ru through openings in monolayer 1T-HfS₂ (the opening changes)", "Ru through sheets with no defect (the sheet changes)"], "method": "Plane-wave PAW DFT in our DFT code, with a smooth cutoff about 450 eV, Gaussian smearing of 0.01 eV, a dipole correction and a search for lower electronic states at each minimum and top. Structures, and every value that names no other method, are from r²SCAN+rVV10 on Γ alone, at its own lattice constant. The values of HSE06+rVV10, rev-vdW-DF2, RPBE are single points at those structures, and not their own minima or saddles. HSE06's rVV10 has our DFT code's own fitted damping. RPBE has no dispersion. Each value under energies includes the change that r²SCAN+rVV10 gave on a Γ-centred 3×3 k-mesh. The periodic cell is neutral, with one guest, and the sheet free-standing, with no substrate, metal film or field. Energies are static, with no zero-point or thermal terms, and with collinear spin and no spin–orbit coupling.", "search": "The learned potential PET-MAD-S 1.6 proposed the structures: it dropped the atom on up to ten spots of each face (or of one, where they're alike) and put it at 16 random places in the sheet, all within 2.4 Å of the cell's middle, and relaxed 10 ways through, of which 2 had their minima relaxed in DFT. The minima and tops given here were then relaxed in r²SCAN+rVV10, with every atom free and the cell fixed, the tops by a climbing elastic band. The atom was also dropped on any of the usual sites that those lacked in r²SCAN+rVV10 itself. The path is the lowest over all those hops, which may be joined through copies by symmetry. Hops that looked far lower than the highest weren't climbed. No path was tried on which the atom stays behind in place of one of the sheet's, so a lower route may exist.", "lab_check": "The barriers are unchecked, as we found no measured one for a metal's passage through a known opening. Against related measurements, mostly on supported sheets or bulk crystals, r²SCAN+rVV10 missed two of our marks. Taking a top under the free atom's energy plus 0.3 eV as passable, it gave 4 of 5 reported outcomes (3 of them inferred with DFT's help), but not the only one that was blocked, Au at bilayer silica. For K on graphene it gave a binding 46% (0.46 eV) stronger, and a height just over 7% lower, than those on graphite, against marks of 25% and 7%. It met our marks on 6 bond lengths in graphene's holes (1.2% off on average; 4 are EXAFS fits of N-doped carbon powders) and on adatoms' sites and magnetism (5 of 6 right, but not Co's site).", "known_errors": "The search can miss a lower path or minimum. A second one, with other random starts and twice the effort, moved 5 of 58 random cases' barriers by over 0.1 eV: one down by 0.4 eV (53%), and four up by 8 to 14%. Another learned potential led DFT to a barrier over 0.1 eV lower in 2 of 27 (by 4 to 5%), and to such a deeper minimum in 1 of 28 (by 7% of its binding). Cells about twice as large moved 10 barriers by 0.05 eV on average (1.5% of their mean, but 45% of the smallest), and their binding energies by up to 7%, though the cases that depend most on the k-mesh weren't among them. In 4 cases VASP, on the same structures, differed by up to 0.02 eV in the barrier (at most 8%) and up to 0.13 eV in the binding energy (29% of that one).", "definitions": "A minimum counts if the guest has pulled none of the sheet's atoms from its place, or else only where no other was found. A landing is the lowest such one that an atom dropped from that side relaxed into, which can lie within the sheet, or at which the proposed paths stopped at over 1.9 Å from the middle on that side, if the way from there has the same top. A barrier is the path's top over that landing, so it leaves out the energy to get away again afterwards. The binding energy is the free atom's and the empty sheet's, less that of the deepest minimum that counts, which needn't lie on the path. A height is over the sheet's middle plane, as that lies about the atom. The solid metal is hcp Ru.", "empty_sheet": {"cell": "Hf16S32", "unstrained_lattice_constant_A": 3.633, "faces_are_alike": true, "widest_straight_channel_radius_to_the_nuclei_A": 1.21, "cell_moment_muB": {"r²SCAN+rVV10": 0.0, "HSE06+rVV10": 0.0, "rev-vdW-DF2": 0.0, "RPBE": 0.0}, "highest_filled_and_lowest_empty_level_from_the_upper_vacuum_eV": {"r²SCAN+rVV10": [-6.69, -5.09], "HSE06+rVV10": [-7.04, -4.94]}}, "free_atom_moment_muB": {"r²SCAN+rVV10": 4.0, "HSE06+rVV10": 4.0, "rev-vdW-DF2": 4.0, "RPBE": 4.0}, "outcome": "In r²SCAN+rVV10 the cell's moment is 2 μB at the upper landing and 0 at the top, so the barrier assumes that the spin changes freely on the way.", "energies": {"barrier_from_above_eV": {"r²SCAN+rVV10": 2.62, "HSE06+rVV10": 2.81, "rev-vdW-DF2": 2.14, "RPBE": 2.28}, "binding_energy_eV": {"r²SCAN+rVV10": 4.53, "HSE06+rVV10": 4.27, "rev-vdW-DF2": 4.96, "RPBE": 3.97}, "top_over_the_free_atom_eV": {"r²SCAN+rVV10": -1.91, "HSE06+rVV10": -1.46, "rev-vdW-DF2": -2.82, "RPBE": -1.68}, "deepest_minimum_over_the_solid_metal_eV": {"r²SCAN+rVV10": 2.14}, "top_over_the_solid_metal_eV": {"r²SCAN+rVV10": 4.76}}, "agreement": {"barrier_from_above": "The 4 functionals span 0.67 eV (26% of r²SCAN+rVV10's value), and agree on the sign.", "binding_energy": "The 4 functionals span 0.99 eV (22% of r²SCAN+rVV10's value), and agree on the sign.", "top_over_the_free_atom": "The 4 functionals span 1.36 eV (71% of r²SCAN+rVV10's value), and agree on the sign."}, "rates": {"about": "log₁₀ of the passages a second of an atom at the upper landing, by Arrhenius's law with an assumed, and not calculated, attempt frequency of 10¹³ per second. It leaves out getting away on the far side, and the atom's leaving by easier ways.", "at_100_C": {"r²SCAN+rVV10": -22.4, "HSE06+rVV10": -25.0, "rev-vdW-DF2": -15.9, "RPBE": -17.8, "spread_in_decades": 9.0}, "at_400_C": {"r²SCAN+rVV10": -6.6, "HSE06+rVV10": -8.0, "rev-vdW-DF2": -3.0, "RPBE": -4.1, "spread_in_decades": 5.0}}, "landing_from_above": {"height_A": 2.09, "nearest_neighbours_A": {"S": [2.32, 2.32, 2.32], "Hf": [2.89, 2.89, 2.89]}, "guest_hirshfeld_moment_muB": 1.58, "guest_bader_charge_e": 0.24, "largest_move_of_a_sheet_atom_A": 0.16, "cell_moment_muB": {"r²SCAN+rVV10": 2.0, "HSE06+rVV10": 2.0, "rev-vdW-DF2": 2.0, "RPBE": 2.0}, "highest_filled_and_lowest_empty_level_from_the_upper_vacuum_eV": {"r²SCAN+rVV10": [-6.06, -4.76], "HSE06+rVV10": [-6.45, -4.62]}}, "top_of_the_path": {"height_A": 0.46, "nearest_neighbours_A": {"S": [2.34, 2.37, 2.39], "Hf": [2.4, 2.61, 2.82, 3.37]}, "guest_hirshfeld_moment_muB": 0.05, "guest_bader_charge_e": -0.06, "sheet_bonds_opened": ["Hf–S from 2.54 to 4.07 Å", "Hf–S from 2.54 to 3.23 Å", "Hf–S from 2.54 to 3.91 Å"], "largest_move_of_a_sheet_atom_A": 1.2, "cell_moment_muB": {"r²SCAN+rVV10": 0.0, "HSE06+rVV10": 0.0, "rev-vdW-DF2": 0.0, "RPBE": 0.0}, "highest_filled_and_lowest_empty_level_from_the_upper_vacuum_eV": {"r²SCAN+rVV10": [-5.81, -5.16], "HSE06+rVV10": [-6.18, -4.9]}, "energy_of_bending_the_sheet_alone_eV": 3.48}, "path": {"about": "From above to below, in r²SCAN+rVV10, without the finer mesh. Energies count from the landing from above, and the images' include the smearing's entropy.", "steps": [{"minimum_eV": 0.0, "height_A": 2.09, "nearest_neighbours_A": {"S": [2.32, 2.32, 2.32], "Hf": [2.89, 2.89, 2.89]}}, {"hop": "a copy of another by symmetry", "top_eV": 2.39, "images_height_A": [2.09, 1.93, 1.28, 1.05, 0.97, 0.89, 0.46, -0.0], "images_eV": [0.0, 0.59, 1.12, 0.9, 0.75, 1.41, 2.39, 1.93], "images_cell_moment_muB": [2.0, 2.0, 2.0, 0.0, 0.0, 0.0, 0.0, 0.0], "its_dips_relaxed": [{"minimum_eV": 0.71, "height_A": 0.98, "nearest_neighbours_A": {"S": [2.32, 2.33, 2.39, 2.69], "Hf": [2.42, 2.9, 2.91]}}]}, {"minimum_eV": 1.93, "height_A": 0.0, "nearest_neighbours_A": {"S": [2.41, 2.41, 2.5, 2.51], "Hf": [2.43, 2.43, 3.0, 3.01]}}, {"hop": "climbed", "top_eV": 2.39, "images_height_A": [0.0, -0.46, -0.89, -0.97, -1.05, -1.28, -1.93, -2.09], "images_eV": [1.93, 2.39, 1.41, 0.75, 0.9, 1.12, 0.59, 0.0], "images_cell_moment_muB": [0.0, 0.0, 0.0, 0.0, 0.0, 2.0, 2.0, 2.0], "its_dips_relaxed": [{"minimum_eV": 0.71, "height_A": -0.98, "nearest_neighbours_A": {"S": [2.32, 2.33, 2.39, 2.69], "Hf": [2.42, 2.9, 2.91]}}]}, {"minimum_eV": 0.0, "height_A": -2.09, "nearest_neighbours_A": {"S": [2.32, 2.32, 2.32], "Hf": [2.89, 2.89, 2.89]}}], "higher_paths_tops_eV": [2.9]}, "structures": {"about": "Cartesian positions in Å, from r²SCAN+rVV10, of the guest and of 24 of the sheet's atoms about its way.", "cell": [[14.533, 0.0, 0.0], [-7.267, 12.586, 0.0], [0.0, 0.0, 17.0]], "empty": ["Hf -0.91 1.57 0.00", "S 0.91 0.52 1.44", "S -0.91 -0.52 -1.44", "Hf -2.73 4.72 0.00", "S -0.91 3.67 1.44", "S -2.72 2.62 -1.44", "Hf 0.91 -1.57 0.00", "S 2.73 -2.62 1.44", "S 0.91 -3.67 -1.44", "Hf 2.72 1.57 0.00", "S 4.54 0.53 1.44", "S 2.73 -0.52 -1.44", "Hf 0.91 4.72 0.00", "S 2.72 3.67 1.44", "S 0.91 2.62 -1.44", "Hf 4.54 -1.57 0.00", "S -4.54 -2.62 1.44", "Hf -4.54 1.57 0.00", "S -2.73 0.53 1.44", "S -4.54 -0.52 -1.44", "Hf -0.91 -4.72 0.00", "Hf -2.72 -1.57 0.00", "S -0.91 -2.62 1.44", "S -2.72 -3.67 -1.44"], "landing_from_above": ["Ru -0.91 -0.53 2.11", "Hf -0.91 1.52 0.07", "S 1.03 0.59 1.51", "S -0.91 -0.52 -1.46", "Hf -2.72 4.71 0.00", "S -0.91 3.66 1.46", "S -2.69 2.62 -1.43", "Hf 0.86 -1.55 0.07", "S 2.72 -2.62 1.46", "S 0.92 -3.64 -1.43", "Hf 2.74 1.58 -0.09", "S 4.55 0.54 1.41", "S 2.70 -0.55 -1.43", "Hf 0.91 4.71 0.00", "S 2.74 3.66 1.41", "S 0.87 2.62 -1.43", "Hf 4.53 -1.57 0.00", "S -4.53 -2.62 1.46", "Hf -4.56 1.58 -0.09", "S -2.84 0.59 1.51", "S -4.52 -0.55 -1.43", "Hf -0.91 -4.74 -0.09", "Hf -2.68 -1.55 0.07", "S -0.91 -2.76 1.51", "S -2.74 -3.64 -1.43"], "top_of_the_path": ["Ru -0.47 0.12 0.32", "Hf -0.89 2.00 -1.12", "S 1.17 0.42 2.02", "S -1.22 -0.37 -1.89", "Hf -2.76 4.73 -0.21", "S -0.92 3.50 0.94", "S -3.10 2.83 -1.85", "Hf 1.15 -1.86 0.84", "S 3.05 -2.89 1.86", "S 0.95 -3.54 -1.06", "Hf 2.60 1.52 0.27", "S 4.56 0.52 1.57", "S 2.41 -0.65 -1.00", "Hf 0.96 4.80 -0.16", "S 2.59 3.76 1.46", "S 1.31 2.75 -1.72", "Hf 4.60 -1.59 0.15", "S -4.51 -2.58 1.35", "Hf -4.56 1.56 -0.10", "S -2.60 0.54 1.20", "S -4.66 -0.51 -1.56", "Hf -0.91 -4.73 0.17", "Hf -2.69 -1.51 -0.26", "S -1.10 -2.65 1.59", "S -2.63 -3.76 -1.44"]}, "run_times": ["relaxation with r²SCAN+rVV10 in our DFT code (3 atoms): 8 s on 8 vCPUs (AMD EPYC).", "starting structures, relaxed by the learned potential PET-MAD-S 1.6 (48 atoms): 26 s on 4 vCPUs (AMD EPYC).", "r²SCAN+rVV10 relaxations in our DFT code, with searches for lower electronic states, 10 runs (48 to 49 atoms): 41 to 296 s each on 16 vCPUs (AMD EPYC).", "a search for resting places and paths, by the learned potential PET-MAD-S 1.6 (49 atoms): 720 s on 8 vCPUs (AMD EPYC).", "r²SCAN+rVV10 climbing elastic band in our DFT code, with a search for lower electronic states at its top, 3 runs (49 atoms): 464 to 1,506 s each on 16 vCPUs (AMD EPYC).", "single points in our DFT code, with searches for lower electronic states, by r²SCAN+rVV10, rev-vdW-DF2, RPBE, 4 runs (1 to 49 atoms): 30 to 380 s each on 16 vCPUs (AMD EPYC).", "HSE06+rVV10 single point in our DFT code, started from r²SCAN+rVV10's, with searches for lower electronic states, 4 runs (1 to 49 atoms): 21 to 41 s each on one H200.", "single points in our DFT code, with searches for lower electronic states, by r²SCAN+rVV10 (48 atoms): 33 s on 16 vCPUs (AMD EPYC).", "r²SCAN+rVV10 relaxation of the solid metal in our DFT code (2 atoms): 10 s on 8 vCPUs (AMD EPYC)."]}